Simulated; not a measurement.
{"formula": "C13H5F5O2", "space_group": "P2_1", "property": "relaxed structure and formation energy", "method": {"name": "r²SCAN+rVV10", "program": "dft", "known_error": "On molecular and organic crystals with hydrogen in our tests, none with a Hubbard U, it put 14 formation energies 0.1 eV per atom below their measured enthalpies, and made volumes 5% too small, on average. Its competing phases and elements may have used any of our builds. Put on one zero, their energies agreed within 0.13 meV per atom in nine of ten, but about one magnetic run in fifty ended in another state."}, "notes": ["The hull is built from a list of measured and predicted phases of these elements, in the same method. Most of those were relaxed by a learned potential and then loosely by DFT, which in a few left the potential's cell as it was.", "The formation energy leaves out zero-point energy, which matters with so much hydrogen.", "The cohesive energy is relative to free atoms, and not to free molecules.", "An organic compound can lie far above the hull and still keep, since its bonds change only over high barriers.", "The groups are judged by their atoms' distances, and leave out bonds to metals.", "A label such as C1 counts that element's sites, in the structure's order.", "The formation energy is relative to graphite, H₂ molecules, O₂ molecules and F₂ molecules.", "Our list of phases has no other structure of this formula, so none was compared.", "In a crystal of molecules, the gap in r²SCAN+rVV10 was typically 35 to 45% narrower than by G₀W₀ in our tests."], "caution": "Some of these results are doubtful; see the notes after them.", "structure": {"cell": {"a": 6.526, "b": 4.541, "c": 17.678, "beta": 94.03}, "sites": [["C", "2a", 0.0298, 0.0116, 0.3132], ["C", "2a", 0.0046, 0.7281, 0.6342], ["C", "2a", 0.1536, 0.3132, 0.4177], ["C", "2a", 0.1325, 0.8197, 0.0503], ["C", "2a", 0.2203, 0.8719, 0.3089], ["C", "2a", 0.2417, 0.6517, 0.2511], ["C", "2a", 0.2889, 0, 0.0875], ["C", "2a", 0.3452, 0.1825, 0.4153], ["C", "2a", 0.3755, 0.9648, 0.3625], ["C", "2a", 0.4176, 0.5287, 0.23], ["C", "2a", 0.4216, 0.314, 0.1714], ["C", "2a", 0.4162, 0.6945, 0.8644], ["C", "2a", 0.4981, -0.006, 0.0818], ["H", "2a", 0.0991, 0.589, 0.22], ["H", "2a", 0.1896, 0.6778, 0.0057], ["H", "2a", 0.2558, 0.7468, 0.8531], ["H", "2a", 0.4206, 0.3541, 0.9553], ["H", "2a", 0.4334, 0.0926, 0.7446], ["O", "2a", 0.0476, 0.3099, 0.9342], ["O", "2a", 0.2411, 0.1964, 0.1421], ["F", "2a", 0.1225, 0.5237, 0.4678], ["F", "2a", 0.1256, 0.4409, 0.7367], ["F", "2a", 0.1855, 0.8639, 0.6347], ["F", "2a", 0.4992, 0.2683, 0.4632], ["F", "2a", 0.439, 0.34, 0.6352]], "relaxed_in": "r²SCAN+rVV10", "before_relaxation": {"source": "a measured one from the Crystallography Open Database", "space_group": "P2_1", "cell": {"a": 6.634, "b": 4.733, "c": 18.468, "beta": 92.01}, "sites": [["C", "2a", 0.0077, 0, 0.3097], ["C", "2a", 0.028, 0.7037, 0.6393], ["C", "2a", 0.121, 0.2693, 0.4122], ["C", "2a", 0.13, 0.8624, 0.0538], ["C", "2a", 0.192, 0.858, 0.3062], ["C", "2a", 0.2176, 0.6479, 0.2494], ["C", "2a", 0.2838, 0.0294, 0.0898], ["C", "2a", 0.3035, 0.1352, 0.4117], ["C", "2a", 0.3369, 0.9364, 0.3599], ["C", "2a", 0.3919, 0.5366, 0.2277], ["C", "2a", 0.405, 0.3301, 0.1711], ["C", "2a", 0.4359, 0.7201, 0.8635], ["C", "2a", 0.4854, 0.0277, 0.0847], ["H", "2a", 0.1005, 0.5842, 0.2255], ["H", "2a", 0.1713, 0.7446, 0.0169], ["H", "2a", 0.3005, 0.7634, 0.8546], ["H", "2a", 0.4409, 0.4198, 0.9471], ["H", "2a", 0.4889, 0.0969, 0.7492], ["O", "2a", 0.0478, 0.3584, 0.9335], ["O", "2a", 0.2292, 0.2167, 0.1428], ["F", "2a", 0.083, 0.4701, 0.4617], ["F", "2a", 0.1385, 0.4417, 0.7403], ["F", "2a", 0.2076, 0.8391, 0.6415], ["F", "2a", 0.4455, 0.2021, 0.4613], ["F", "2a", 0.4839, 0.3073, 0.6374]]}}, "values": {"formation_energy_eV_per_atom": -0.46, "energy_above_hull_meV_per_atom": 378, "cohesive_energy_eV_per_atom": 5.34, "band_gap_eV": 2.22, "gap_is_direct": true, "least_direct_gap_eV": 2.22, "density_g_per_cm3": 1.83, "volume_Å3_per_atom": 10.45, "magnetic_order": "none", "covalent_groups_of_non_metals_per_formula_unit": {"C13H5F5O2": 1}, "dimensions_of_bonding": 0, "is_polar": true, "nearest_neighbours_Å": {"C–H": 1.08, "C–O": 1.23, "C–F": 1.33, "C–C": 1.35}, "neighbours": {"C1, C2, C3, C8 and C9": "1 F at 1.33 to 1.34 Å and 2 C at 1.38 to 1.40 Å", "C4": "1 H at 1.10 Å, 1 O at 1.23 Å and 1 C at 1.43 Å (O–C–C 126°)", "C5": "3 C (2 at 1.40 and 1 at 1.44 Å)", "C6, C10, C12 and C13": "1 H at 1.08 Å and 2 C at 1.35 to 1.44 Å (C–C–C 106 to 127°)", "C7 and C11": "1 O at 1.36 to 1.37 Å and 2 C at 1.38 to 1.43 Å", "H1, H2, H3, H4 and H5": "1 C at 1.08 to 1.10 Å", "O1": "1 C at 1.23 Å", "O2": "2 C at 1.36 and 1.37 Å (107° apart)", "F1, F2, F3, F4 and F5": "1 C at 1.33 to 1.34 Å"}, "lowest_mixture_of_other_formulas": [{"formula": "C", "share_of_atoms": 0.48}, {"formula": "HF", "space_group": "Cmc2_1", "share_of_atoms": 0.4, "formation_energy_eV_per_atom": -1.678, "structure_is_from": "our own calculations"}, {"formula": "CO2", "space_group": "Pa-3", "share_of_atoms": 0.12, "formation_energy_eV_per_atom": -1.384, "structure_is_from": "the Materials Project"}], "energy_above_that_mixture_meV_per_atom": 378}, "measured": ["Measured at an unlisted temperature: a = 6.634 Å, b = 4.733 Å, c = 18.468 Å and β = 92.01° (Faurie et al., New J. Chem., 2016; COD 7055600). The relaxed volume is 9.8% smaller. In the measured cell, the relaxed fractional coordinates put the farthest atom 0.48 Å from its measured place."], "notes_on_the_results": {"notes": ["DFT reaches this structure both by itself and after a learned potential has taken the relaxation's first steps. No distortion of lower symmetry was looked for, except any that an order of spins or orbitals brings, so the crystal may be unstable against one.", "The crystal's relaxation moved far from the starting structure.", "Its volume ends 10% smaller than in the measured structure from which it began. The calculation leaves out thermal and zero-point expansion.", "The strongest bonds, judged by their lengths, form separate C₁₃H₅O₂F₅ groups, and the shortest contact between those is H–O at 2.25 Å. Between atoms other than H it is F–F at 2.62 Å.", "No moments survive from a start with parallel spins.", "The band gap is direct, at a point near k = (0.02, 0.47, 0.08). The conduction bands are as low at the zone-boundary point k = (0, 0.5, 0.5), to within 0.01 eV. Here k is in the reciprocal axes of the conventional cell."]}, "run_times": {"relaxation_and_ground_state": ["The learned potential PET-MAD, first guess at the structure, which DFT may not use (50 atoms): 63 s on 4 vCPUs (AMD EPYC).", "r²SCAN+rVV10 single point, 2 runs (50 atoms, 16 k-points, spin-polarised): 10 to 31 s each on 16 vCPUs.", "r²SCAN+rVV10 relaxation, 4 runs (50 atoms): from 10 s (18 k-points, 2 steps) to 29 s (80 k-points, 2 steps) on 16 vCPUs, summing to 86 s.", "r²SCAN+rVV10 single point with band energies, 6 runs (50 atoms, 18 k-points): from 9 s to 22 s (both of those: bands at 10 k-points) on 16 vCPUs, summing to 78 s.", "Together these used 59 vCPU-minutes."]}}